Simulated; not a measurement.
{"material": "amorphous SiO₂/largely crystalline HfO₂ with an oxide layer of Ca, at 3.6×10¹⁴ cations/cm²", "family": "thinner and thicker dipole layers between amorphous silica and largely crystalline hafnia", "design": {"dopant": "Ca", "codopant": null, "share": 50, "cations": 4}, "added_cations_1e14_per_cm2": {"Ca": 3.63}, "method": "Learned potentials made this structure. NEP89 quenched the two films, and PET-MAD relaxed them, and then, with every mass set to 25 u, melted the middle of the stack at 5000 K, held it at 3200 K for 4.5 ps, cooled it to 1400 K in 9 ps and then to 100 K, and relaxed it. r²SCAN at 500 eV (PAW, Γ point, dipole correction) then relaxed it for up to 12 steps, towards 0.12 eV/Å. Atoms tagged 0 stayed where the potentials put them, and those tagged 2 moved as one body. The undoped stacks' and crystalline oxides' values were calculated beforehand in the DFT code, with the same PAW files. A threshold shift is the vacuum step of a blank, which is the same stack with a layer of HfO₂, less this stack's. The blank's layer has as many cations as this one. What HSE06 adds to the blank is taken from a blank with eight. No cell was tested for whether bonds still join the silica to the hafnia.", "check_against_measurements": "At this dose the method failed its check. With La, Al and Y, mean shifts from the blank were 0.165 V off, where predicting no shift gives 0.166, though the three came out in the measured order. From the stack with no layer, which wasn't the check's zero, they were 0.05 V off. The measured values were interpolated or scaled from other doses, and the other elements and quantities are unchecked at this one. No measured shift was compared for Ca.", "limits": "There is no silicon channel, gate metal or fixed charge, and the layer was put at the interface by hand. The potentials have no explicit long-range electrostatics. PET-MAD's energies favour large dipoles more than r²SCAN's do, so it probably exaggerates differences between layers. The slab's free faces can set its gap. The melt's height is fixed by an assumed volume for each oxide, which the added thickness mostly repeats.", "note": "This is one small glass. Its step scatters from glass to glass by 0.6 to 1.2 V, depending on the layer, so only the mean of many is a prediction. A state's shares are as the DFT code divides it among the atoms, and another division would give other shares.", "zero_of_the_shifts": "The blank only adds HfO₂ to HfO₂, which should shift nothing, yet its vacuum step lies 0.21 ± 0.05 V from that of the stack with no layer, for an unknown cause. So the zero of these shifts is unsure by about that much, and those from the blank were mostly more negative than the measured ones.", "threshold_shift_of_all_cells_V": {"mean": -0.455, "standard_error": 0.08, "cells": 128, "mean_from_the_stack_with_no_layer": -0.241}, "r2SCAN": {"vacuum_step_hafnia_less_silica_eV": -1.792, "slab_gap_eV": 3.576, "highest_filled_state_shares": {"Si": 0.04, "O": 0.94, "Hf": 0.0, "Ca": 0.02}, "lowest_empty_state_shares": {"Si": 0.0, "O": 0.4, "Hf": 0.6, "Ca": 0.0}, "threshold_shift_V": 0.64, "largest_force_left_eV_per_angstrom": 0.188, "dopants": {"Ca": {"effective_coordination_number": 4.87, "oxygen_bond_angstrom": 2.358, "share_of_its_oxygens_on_Si": 0.67, "share_of_its_oxygens_on_Hf": 0.5}}, "Si_O_Si_bridges": 41, "oxygens_on_one_Si": 14, "O_O_bonds": 0}, "structure_from_the_learned_potentials": {"cell_angstrom": [10.5, 10.5, 28.0], "elements": "Si O O O O Si O Si O O O O O O O O Si O O O O Si Si O Si Si Si Si O O O O O O O O O Si O O O Si Si O O O Si O Si Si Si Si O O Si O O O O O O O Si Si O O Si Si O Si O O Hf O O O Hf O O Hf O Hf Hf Hf O O O Hf Hf Hf O O O O O O O O O O O Hf O Hf Hf O O O Hf Hf O Hf O Hf O O O O O Hf Hf O O O O O Hf O O O O Hf Hf O Hf O O O O O O O Hf Hf Ca O Ca O Ca O Ca O", "tags": "11111001100110100000000001110111011111111100100110011011011010110000000121211111112121121212121212212222112111111121222221222111221221112222122211111111", "positions_angstrom": [[1.962, 9.599, 11.511], [6.124, 3.87, 11.655], [7.949, 1.087, 10.983], [2.51, 8.047, 11.142], [3.972, 1.756, 13.649], [8.188, 0.898, 6.998], [1.486, 5.811, 5.35], [4.105, 0.107, 13.697], [0.026, 7.228, 10.788], [5.612, 6.841, 7.346], [10.018, 4.666, 8.609], [8.166, 3.438, 9.933], [8.371, 5.861, 14.384], [2.063, 1.444, 7.969], [8.869, 9.136, 10.456], [3.98, 1.221, 6.021], [5.26, 0.381, 6.592], [0.76, 6.857, 7.665], [5.217, 0.581, 8.192], [10.128, 4.132, 6.102], [8.543, 2.496, 7.325], [6.962, 6.324, 8.145], [1.515, 7.2, 6.259], [6.756, 0.891, 6.186], [4.861, 9.972, 9.3], [1.515, 6.714, 11.072], [9.027, 2.134, 10.513], [8.55, 1.199, 15.094], [9.312, 0.175, 6.024], [5.742, 9.579, 17.943], [8.258, 5.462, 11.693], [1.572, 5.928, 12.484], [3.102, 7.544, 6.472], [2.844, 9.982, 12.846], [8.93, 7.838, 12.777], [4.242, 0.013, 10.648], [6.271, 9.302, 9.912], [10.439, 2.56, 13.234], [1.686, 10.457, 10.169], [10.243, 1.587, 9.485], [6.61, 5.544, 9.55], [2.638, 2.661, 13.98], [1.259, 4.335, 6.063], [4.125, 8.691, 8.607], [1.798, 5.707, 9.849], [7.865, 5.227, 7.279], [2.407, 1.551, 6.339], [0.457, 9.397, 12.137], [7.993, 6.516, 12.916], [0.943, 5.465, 8.486], [9.067, 4.085, 7.358], [7.771, 9.162, 9.297], [7.821, 10.265, 15.037], [0.387, 9.993, 7.888], [9.778, 8.446, 11.556], [10.379, 3.892, 14.17], [1.448, 0.438, 5.643], [9.81, 1.314, 14.089], [3.125, 4.23, 13.857], [7.754, 7.709, 8.577], [9.78, 2.78, 11.811], [8.077, 10.421, 8.344], [7.266, 4.56, 10.724], [2.542, 5.809, 13.783], [0.643, 8.482, 5.706], [5.111, 9.277, 6.267], [0.287, 9.986, 6.265], [4.492, 8.036, 7.15], [2.027, 2.975, 5.605], [0.948, 0.635, 8.89], [1.867, 4.512, 7.566], [1.512, 2.265, 12.903], [8.433, 9.716, 21.112], [0.853, 4.552, 17.027], [4.552, 9.71, 22.598], [3.456, 2.882, 19.04], [9.855, 0.788, 18.468], [3.49, 9.669, 19.046], [9.025, 1.346, 16.713], [2.31, 6.128, 17.256], [5.538, 10.174, 13.141], [7.406, 6.267, 17.107], [0.598, 0.955, 22.209], [4.643, 8.0, 18.534], [7.318, 0.968, 20.829], [1.579, 6.141, 15.113], [7.581, 2.496, 15.037], [5.85, 0.962, 22.222], [10.045, 5.362, 15.374], [3.19, 6.201, 21.118], [6.47, 7.765, 16.228], [1.743, 9.703, 22.636], [6.096, 1.143, 16.78], [4.552, 6.204, 22.6], [3.466, 6.13, 18.995], [1.745, 6.2, 22.637], [4.149, 9.988, 15.204], [6.998, 6.216, 22.65], [1.748, 2.701, 22.636], [3.306, 1.123, 17.263], [4.602, 4.46, 20.635], [0.6, 7.953, 22.213], [4.598, 0.958, 20.637], [0.6, 4.453, 22.212], [2.271, 2.834, 17.344], [8.68, 6.152, 18.933], [4.555, 2.712, 22.592], [6.27, 4.55, 16.813], [7.306, 2.776, 17.077], [9.901, 7.992, 18.424], [5.941, 2.745, 18.669], [4.82, 0.932, 18.477], [2.033, 2.358, 15.422], [9.963, 4.344, 18.534], [9.845, 0.967, 20.625], [0.637, 2.459, 18.48], [9.85, 7.961, 20.63], [4.603, 7.952, 20.64], [9.803, 9.716, 22.583], [5.849, 4.463, 22.224], [8.436, 6.216, 21.118], [3.376, 7.778, 16.964], [7.32, 7.964, 20.832], [6.998, 2.714, 22.645], [6.995, 9.714, 22.642], [8.679, 9.683, 19.001], [4.909, 4.503, 18.527], [5.985, 6.369, 18.581], [2.072, 0.953, 20.821], [9.804, 6.211, 22.591], [8.812, 4.493, 16.825], [8.434, 2.717, 21.114], [3.188, 9.704, 21.119], [0.452, 9.716, 17.84], [6.122, 9.724, 15.88], [3.507, 4.48, 17.004], [9.847, 4.464, 20.629], [2.076, 7.951, 20.828], [7.32, 4.47, 20.834], [2.072, 4.452, 20.823], [8.624, 2.784, 18.881], [9.806, 2.712, 22.585], [5.851, 7.96, 22.227], [3.188, 2.704, 21.114], [5.48, 4.94, 13.588], [3.871, 6.645, 13.602], [5.938, 1.45, 11.6], [6.436, 6.851, 12.897], [2.389, 9.758, 16.656], [9.333, 7.146, 16.664], [4.929, 8.221, 12.049], [0.867, 6.662, 18.507]]}, "structure_after_r2SCAN": {"cell_angstrom": [10.5, 10.5, 28.0], "elements": "Si O O O O Si O Si O O O O O O O O Si O O O O Si Si O Si Si Si Si O O O O O O O O O Si O O O Si Si O O O Si O Si Si Si Si O O Si O O O O O O O Si Si O O Si Si O Si O O Hf O O O Hf O O Hf O Hf Hf Hf O O O Hf Hf Hf O O O O O O O O O O O Hf O Hf Hf O O O Hf Hf O Hf O Hf O O O O O Hf Hf O O O O O Hf O O O O Hf Hf O Hf O O O O O O O Hf Hf Ca O Ca O Ca O Ca O", "tags": "11111001100110100000000001110111011111111100100110011011011010110000000121211111112121121212121212212222112111111121222221222111221221112222122211111111", "positions_angstrom": [[1.93, 9.607, 11.473], [6.139, 3.885, 11.646], [7.977, 1.142, 11.004], [2.508, 8.09, 11.063], [3.975, 1.784, 13.48], [8.188, 0.898, 6.998], [1.486, 5.811, 5.35], [4.013, 0.138, 13.649], [0.038, 7.288, 10.637], [5.612, 6.841, 7.346], [10.018, 4.666, 8.609], [8.077, 3.432, 9.814], [8.216, 5.812, 14.324], [2.063, 1.444, 7.969], [8.773, 9.128, 10.529], [3.98, 1.221, 6.021], [5.26, 0.381, 6.592], [0.76, 6.857, 7.665], [5.217, 0.581, 8.192], [10.128, 4.132, 6.102], [8.543, 2.496, 7.325], [6.962, 6.324, 8.145], [1.515, 7.2, 6.259], [6.756, 0.891, 6.186], [4.861, 9.972, 9.3], [1.519, 6.768, 10.959], [9.006, 2.179, 10.415], [8.552, 1.255, 14.686], [9.312, 0.175, 6.024], [5.859, 9.69, 17.603], [8.278, 5.446, 11.609], [1.553, 5.976, 12.356], [3.102, 7.544, 6.472], [2.799, 10.014, 12.783], [9.081, 7.703, 12.782], [4.281, 0.007, 10.67], [6.261, 9.289, 9.896], [10.495, 2.708, 12.981], [1.694, 10.497, 10.164], [10.214, 1.578, 9.421], [6.572, 5.567, 9.541], [2.672, 2.757, 13.731], [1.259, 4.335, 6.063], [4.125, 8.691, 8.607], [1.85, 5.717, 9.801], [7.865, 5.227, 7.279], [2.407, 1.551, 6.339], [0.441, 9.385, 12.105], [7.996, 6.494, 12.824], [0.943, 5.465, 8.486], [9.067, 4.085, 7.358], [7.761, 9.158, 9.292], [7.883, 10.296, 14.668], [0.387, 9.993, 7.888], [9.783, 8.422, 11.521], [10.417, 4.024, 13.933], [1.448, 0.438, 5.643], [9.87, 1.426, 13.774], [3.215, 4.3, 13.615], [7.754, 7.709, 8.577], [9.81, 2.972, 11.585], [8.077, 10.421, 8.344], [7.243, 4.557, 10.67], [2.611, 5.861, 13.568], [0.643, 8.482, 5.706], [5.111, 9.277, 6.267], [0.287, 9.986, 6.265], [4.492, 8.036, 7.15], [2.027, 2.975, 5.605], [0.948, 0.635, 8.89], [1.867, 4.512, 7.566], [1.564, 2.415, 12.621], [8.513, 9.754, 20.755], [0.838, 4.839, 16.918], [4.633, 9.747, 22.241], [3.499, 2.952, 18.706], [9.748, 0.904, 18.086], [3.596, 9.66, 18.68], [8.933, 1.493, 16.312], [2.466, 6.284, 16.9], [5.512, 10.16, 13.235], [7.438, 6.294, 16.591], [0.679, 0.992, 21.852], [4.888, 8.042, 18.164], [7.398, 1.005, 20.472], [1.663, 6.195, 14.888], [7.503, 2.493, 14.539], [5.93, 1.0, 21.865], [10.113, 5.469, 15.169], [3.27, 6.238, 20.761], [6.519, 7.862, 15.903], [1.824, 9.74, 22.279], [6.001, 1.209, 16.316], [4.633, 6.241, 22.242], [3.525, 6.176, 18.662], [1.825, 6.237, 22.279], [4.011, 10.048, 15.138], [7.078, 6.253, 22.293], [1.828, 2.738, 22.278], [3.186, 1.149, 17.029], [4.683, 4.497, 20.277], [0.681, 7.99, 21.856], [4.679, 0.995, 20.28], [0.68, 4.49, 21.855], [2.261, 2.895, 17.07], [8.874, 6.21, 18.565], [4.636, 2.749, 22.234], [6.226, 4.612, 16.262], [7.236, 2.833, 16.58], [9.906, 8.132, 18.018], [5.95, 2.803, 18.214], [4.817, 0.968, 18.082], [1.998, 2.524, 15.15], [9.868, 4.306, 18.21], [9.926, 1.004, 20.268], [0.576, 2.534, 18.114], [9.93, 7.998, 20.272], [4.683, 7.989, 20.283], [9.883, 9.753, 22.226], [5.93, 4.5, 21.867], [8.516, 6.253, 20.76], [3.74, 7.743, 16.563], [7.401, 8.001, 20.475], [7.079, 2.751, 22.287], [7.076, 9.751, 22.284], [8.677, 9.74, 18.659], [4.934, 4.549, 18.146], [6.11, 6.335, 18.184], [2.152, 0.99, 20.464], [9.884, 6.248, 22.234], [8.81, 4.47, 16.476], [8.514, 2.754, 20.756], [3.269, 9.741, 20.762], [0.289, 9.947, 17.314], [6.121, 9.795, 15.436], [3.523, 4.505, 16.66], [9.928, 4.502, 20.271], [2.156, 7.988, 20.471], [7.4, 4.507, 20.476], [2.152, 4.489, 20.466], [8.554, 2.773, 18.544], [9.886, 2.75, 22.228], [5.932, 7.997, 21.87], [3.268, 2.741, 20.757], [5.571, 4.985, 13.597], [3.923, 6.716, 13.411], [5.973, 1.515, 11.648], [6.473, 6.924, 12.733], [2.365, 9.599, 16.68], [9.364, 7.186, 16.286], [4.939, 8.254, 11.919], [1.233, 7.536, 17.786]]}, "run_times": ["melt and quench of 2 cells with the learned potential PET-MAD, 64 runs (152 atoms): 1,801 to 5,402 s each on 4 vCPUs (AMD EPYC, Intel Xeon).", "r²SCAN relaxation, 128 runs (152 atoms): 85 to 883 s each on 16 vCPUs (AMD EPYC, Intel Xeon).", "HSE06 single point, 4 runs (152 atoms): 352 to 643 s each on 16 vCPUs (AMD EPYC, Intel Xeon)."]}